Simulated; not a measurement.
{"material": "amorphous SiO₂/largely crystalline HfO₂ with an oxide layer of 75% Y and 25% Ge", "family": "dipole layers between amorphous silica and largely crystalline hafnia", "design": {"dopant": "Y", "codopant": "Ge", "share": 25}, "added_cations_1e14_per_cm2": {"Ge": 1.81, "Y": 5.44}, "method": "Learned potentials made this structure. NEP89 quenched the two films, and PET-MAD relaxed them, and then, with every mass set to 25 u, melted the middle of the stack at 5000 K, held it at 3200 K for 4.5 ps, cooled it to 1400 K in 9 ps and then to 100 K, and relaxed it. r²SCAN at 500 eV (PAW, Γ point, dipole correction) then relaxed it for up to 12 steps, towards 0.12 eV/Å. Atoms tagged 0 stayed where the potentials put them, and those tagged 2 moved as one body. The undoped stacks' and crystalline oxides' values were calculated beforehand in the DFT code, with the same PAW files. A threshold shift is the vacuum step of a blank, which is the same stack with a layer of HfO₂, less this stack's.", "check_against_measurements": "This method missed its check: for six elements, differences between mean shifts were 0.32 V off, where 0.25 was allowed and predicting no change gives 0.44. That supports a large change's direction, and not its size. The other quantities are unchecked. No measured shift was compared for Ge. Measured with Y alone, in other stacks: −0.14 V for 0.1 nm of its oxide, and −0.22 V for 0.7 nm (Zheng et al., IEEE Transactions on Electron Devices, 2022).", "limits": "There is no silicon channel, gate metal or fixed charge, and the layer was put at the interface by hand. The potentials have no explicit long-range electrostatics. PET-MAD's energies favour large dipoles more than r²SCAN's do, so it probably exaggerates differences between layers. The slab's free faces can set its gap. The melt's height is fixed by an assumed volume for each oxide, which the added thickness mostly repeats.", "note": "This is one small glass. Its step scatters from glass to glass by 0.6 to 1.2 V, depending on the layer, so only the mean of many is a prediction. A state's shares are as the DFT code divides it among the atoms, and another division would give other shares.", "zero_of_the_shifts": "The blank only adds HfO₂ to HfO₂, which should shift nothing, yet its vacuum step lies 0.26 ± 0.05 V from that of the stack with no layer, for an unknown cause. So the zero of these shifts is unsure by about that much, and those from the blank were mostly more negative than the measured ones.", "threshold_shift_of_all_cells_V": {"mean": -0.322, "standard_error": 0.075, "cells": 128, "mean_from_the_stack_with_no_layer": -0.057}, "r2SCAN": {"vacuum_step_hafnia_less_silica_eV": -0.868, "slab_gap_eV": 4.472, "highest_filled_state_shares": {"O": 0.96, "Si": 0.0, "Hf": 0.04, "Y": 0.0, "Ge": 0.0}, "lowest_empty_state_shares": {"O": 0.46, "Si": 0.04, "Hf": 0.45, "Y": 0.05, "Ge": 0.0}, "threshold_shift_V": -0.277, "largest_force_left_eV_per_angstrom": 0.094, "dopants": {"Ge": {"effective_coordination_number": 4.22, "oxygen_bond_angstrom": 1.78, "share_of_its_oxygens_on_Si": 0.22, "share_of_its_oxygens_on_Hf": 0.56}, "Y": {"effective_coordination_number": 5.58, "oxygen_bond_angstrom": 2.269, "share_of_its_oxygens_on_Si": 0.46, "share_of_its_oxygens_on_Hf": 0.54}}, "Si_O_Si_bridges": 41, "oxygens_on_one_Si": 14, "O_O_bonds": 0}, "structure_from_the_learned_potentials": {"cell_angstrom": [10.5, 10.5, 29.0], "elements": "O O O O O O O O O Si O O Si Si O Si Si Si O O O O O O O Si O O O O O Si O O O O O O O O O O Si Si Si O Si O O O Si O O O Si Si O O Si Si Si O Si O Si Si O O Si O Si Si O Hf O O Hf Hf Hf O O Hf Hf O O O O Hf O O O O Hf Hf Hf Hf Hf O O O O Hf Hf O O O Hf O Hf O O O Hf Hf O O Hf O O Hf O Hf O O O Hf Hf O O O O O O Hf O O O O O O O O O O Y Y O O O O O O O O O Ge O Y O O Ge O Y Y Y", "tags": "011011101101010001010010001001110010000111001101111111010001000001001111211122121221111211221111112221122222122211212222221212211111221222121111111111111111111111111", "positions_angstrom": [[2.528, 2.356, 7.676], [2.587, 7.512, 10.879], [8.042, 1.739, 8.956], [9.384, 2.866, 5.403], [1.79, 8.833, 13.862], [10.086, 3.805, 11.571], [8.368, 5.971, 11.986], [5.701, 1.542, 8.062], [2.116, 3.534, 12.445], [3.326, 7.593, 9.441], [9.777, 0.232, 5.673], [0.543, 6.167, 11.911], [1.121, 2.605, 8.45], [9.631, 0.682, 12.029], [4.651, 5.591, 5.134], [5.046, 5.304, 8.288], [5.757, 1.38, 6.449], [8.565, 0.157, 9.205], [10.267, 6.33, 7.489], [8.278, 1.458, 12.345], [6.161, 8.542, 7.791], [0.676, 4.146, 8.294], [7.609, 8.191, 12.817], [8.3, 8.687, 6.122], [2.06, 7.514, 8.274], [2.782, 2.344, 6.058], [6.388, 10.377, 15.619], [6.246, 7.569, 5.348], [6.214, 5.723, 7.256], [9.615, 0.2, 10.477], [4.415, 8.862, 9.546], [9.756, 5.36, 11.313], [2.756, 3.814, 5.37], [6.211, 10.37, 5.974], [6.16, 1.968, 10.696], [10.495, 1.789, 7.609], [9.468, 9.701, 8.128], [2.093, 6.323, 5.964], [4.251, 1.66, 5.836], [6.674, 7.566, 10.352], [1.314, 2.393, 10.039], [7.15, 9.948, 9.652], [6.706, 8.83, 6.294], [8.045, 3.649, 5.99], [5.323, 0.103, 14.366], [1.786, 10.34, 18.186], [3.29, 5.213, 5.952], [9.306, 8.036, 10.728], [0.46, 1.544, 12.278], [4.415, 6.385, 9.282], [3.232, 8.469, 14.668], [5.861, 3.961, 8.991], [5.995, 0.499, 12.937], [6.373, 3.123, 12.984], [1.117, 7.121, 7.003], [6.685, 1.748, 12.207], [1.428, 1.684, 5.409], [7.371, 4.934, 5.162], [9.78, 4.975, 8.255], [0.942, 2.897, 11.559], [6.162, 5.963, 5.651], [6.855, 2.518, 6.013], [9.676, 9.382, 6.557], [8.59, 4.231, 7.43], [10.389, 1.69, 5.977], [6.066, 8.74, 9.379], [3.717, 4.89, 7.482], [0.492, 8.458, 6.312], [7.941, 7.526, 11.374], [9.349, 5.393, 9.736], [6.473, 2.417, 9.171], [5.482, 4.469, 13.075], [3.442, 9.067, 23.866], [3.63, 4.218, 18.596], [1.097, 7.214, 17.546], [6.646, 4.246, 16.536], [1.693, 2.666, 23.436], [1.694, 7.915, 23.434], [0.321, 5.748, 16.377], [6.945, 6.626, 23.803], [4.829, 5.861, 18.042], [3.442, 5.251, 22.336], [5.194, 7.914, 23.435], [9.583, 6.345, 14.976], [3.862, 3.536, 16.709], [4.761, 0.712, 17.942], [7.482, 2.074, 17.937], [10.447, 0.001, 22.335], [5.492, 8.54, 18.1], [10.466, 7.914, 19.829], [10.441, 3.817, 23.86], [5.192, 9.381, 22.046], [1.713, 1.161, 19.705], [5.06, 1.517, 19.77], [5.18, 7.038, 19.659], [7.845, 6.828, 14.236], [7.455, 4.054, 18.337], [10.105, 9.307, 15.726], [10.444, 6.627, 23.802], [3.445, 1.377, 23.808], [1.694, 4.13, 22.044], [7.128, 8.971, 17.086], [3.627, 9.51, 18.065], [8.696, 9.385, 22.042], [1.696, 1.404, 21.854], [8.697, 6.656, 21.848], [8.693, 2.664, 23.429], [10.444, 9.068, 23.86], [8.57, 1.164, 19.482], [6.941, 3.815, 23.856], [5.19, 1.402, 21.848], [6.945, 1.375, 23.799], [8.526, 7.095, 19.788], [1.598, 6.715, 19.565], [5.193, 6.653, 21.851], [6.728, 7.485, 15.717], [5.192, 2.665, 23.43], [8.693, 4.134, 22.041], [8.699, 1.405, 21.846], [10.443, 5.25, 22.334], [1.696, 6.652, 21.851], [6.944, 10.499, 22.334], [10.378, 0.313, 20.149], [3.444, 3.818, 23.862], [4.783, 5.148, 11.824], [6.943, 5.25, 22.334], [3.444, 10.5, 22.34], [10.448, 5.342, 20.18], [8.502, 7.61, 17.827], [7.132, 5.49, 19.857], [3.482, 5.559, 20.223], [3.533, 0.103, 20.178], [1.696, 9.379, 22.042], [8.695, 7.917, 23.431], [6.837, 0.544, 20.223], [3.443, 6.626, 23.806], [10.444, 1.376, 23.806], [5.191, 4.132, 22.04], [3.294, 7.969, 19.394], [6.944, 9.066, 23.859], [5.55, 3.34, 19.003], [1.634, 4.897, 18.4], [3.226, 2.606, 19.746], [9.516, 4.719, 17.618], [5.059, 5.656, 15.836], [2.844, 5.638, 12.619], [3.201, 8.868, 16.231], [6.428, 5.48, 13.958], [10.057, 9.9, 12.981], [3.482, 6.891, 14.428], [4.434, 9.308, 13.99], [8.486, 10.192, 18.062], [1.346, 1.036, 14.884], [1.477, 4.639, 15.334], [6.9, 8.044, 20.166], [10.496, 3.996, 18.968], [8.965, 3.195, 19.595], [2.614, 2.829, 14.847], [4.234, 4.275, 14.133], [4.453, 1.386, 14.863], [0.578, 10.057, 14.548], [0.722, 2.458, 18.585], [0.671, 8.321, 11.632], [5.722, 2.156, 16.531], [10.424, 9.129, 17.889]]}, "structure_after_r2SCAN": {"cell_angstrom": [10.5, 10.5, 29.0], "elements": "O O O O O O O O O Si O O Si Si O Si Si Si O O O O O O O Si O O O O O Si O O O O O O O O O O Si Si Si O Si O O O Si O O O Si Si O O Si Si Si O Si O Si Si O O Si O Si Si O Hf O O Hf Hf Hf O O Hf Hf O O O O Hf O O O O Hf Hf Hf Hf Hf O O O O Hf Hf O O O Hf O Hf O O O Hf Hf O O Hf O O Hf O Hf O O O Hf Hf O O O O O O Hf O O O O O O O O O O Y Y O O O O O O O O O Ge O Y O O Ge O Y Y Y", "tags": "011011101101010001010010001001110010000111001101111111010001000001001111211122121221111211221111112221122222122211212222221212211111221222121111111111111111111111111", "positions_angstrom": [[2.528, 2.356, 7.676], [2.494, 7.443, 10.85], [8.004, 1.743, 8.977], [9.384, 2.866, 5.403], [1.301, 8.618, 13.734], [9.802, 3.73, 11.457], [8.138, 5.902, 11.909], [5.701, 1.542, 8.062], [1.796, 3.465, 12.371], [3.288, 7.574, 9.446], [9.777, 0.232, 5.673], [0.344, 6.102, 11.832], [1.121, 2.605, 8.45], [9.366, 0.593, 12.028], [4.651, 5.591, 5.134], [5.046, 5.304, 8.288], [5.757, 1.38, 6.449], [8.501, 0.146, 9.185], [10.267, 6.33, 7.489], [7.98, 1.304, 12.339], [6.161, 8.542, 7.791], [0.676, 4.146, 8.294], [7.292, 8.108, 12.76], [8.3, 8.687, 6.122], [2.06, 7.514, 8.274], [2.782, 2.344, 6.058], [5.729, 10.176, 15.446], [6.246, 7.569, 5.348], [6.214, 5.723, 7.256], [9.509, 0.165, 10.469], [4.34, 8.872, 9.517], [9.542, 5.313, 11.268], [2.756, 3.814, 5.37], [6.211, 10.37, 5.974], [6.012, 1.94, 10.66], [10.495, 1.789, 7.609], [9.468, 9.701, 8.128], [2.093, 6.323, 5.964], [4.251, 1.66, 5.836], [6.537, 7.53, 10.282], [1.159, 2.3, 10.026], [7.08, 9.95, 9.64], [6.706, 8.83, 6.294], [8.045, 3.649, 5.99], [4.791, -0.088, 14.106], [0.985, 10.027, 17.988], [3.29, 5.213, 5.952], [9.116, 7.997, 10.732], [0.154, 1.514, 12.309], [4.387, 6.38, 9.275], [2.748, 8.273, 14.487], [5.86, 3.968, 8.98], [5.63, 0.263, 12.744], [5.993, 2.842, 13.071], [1.117, 7.121, 7.003], [6.386, 1.562, 12.177], [1.428, 1.684, 5.409], [7.371, 4.934, 5.162], [9.78, 4.975, 8.255], [0.643, 2.811, 11.496], [6.162, 5.963, 5.651], [6.855, 2.518, 6.013], [9.676, 9.382, 6.557], [8.59, 4.231, 7.43], [10.389, 1.69, 5.977], [5.99, 8.751, 9.362], [3.717, 4.89, 7.482], [0.492, 8.458, 6.312], [7.751, 7.471, 11.353], [9.242, 5.413, 9.681], [6.437, 2.42, 9.181], [5.106, 4.195, 13.025], [2.581, 8.727, 23.655], [2.831, 3.898, 18.362], [0.367, 6.945, 17.405], [5.907, 3.965, 16.374], [0.832, 2.326, 23.225], [0.833, 7.575, 23.223], [-0.306, 5.407, 16.274], [6.084, 6.286, 23.592], [4.021, 5.549, 17.84], [2.581, 4.911, 22.124], [4.332, 7.574, 23.224], [8.997, 6.132, 14.908], [3.092, 3.132, 16.537], [4.019, 0.378, 17.743], [6.645, 1.775, 17.784], [9.586, -0.338, 22.124], [4.678, 8.205, 17.937], [9.643, 7.582, 19.669], [9.58, 3.477, 23.648], [4.331, 9.042, 21.835], [0.875, 0.851, 19.491], [4.241, 1.215, 19.562], [4.355, 6.717, 19.477], [7.33, 6.708, 14.153], [6.648, 3.749, 18.179], [9.528, 9.045, 15.582], [9.583, 6.287, 23.591], [2.584, 1.037, 23.597], [0.833, 3.791, 21.833], [6.305, 8.762, 16.969], [2.835, 9.218, 17.931], [7.834, 9.046, 21.831], [0.834, 1.064, 21.643], [7.836, 6.316, 21.637], [7.832, 2.324, 23.218], [9.583, 8.729, 23.649], [7.74, 0.869, 19.307], [6.079, 3.475, 23.644], [4.329, 1.062, 21.637], [6.083, 1.036, 23.588], [7.69, 6.804, 19.611], [0.792, 6.395, 19.393], [4.332, 6.314, 21.64], [6.061, 7.318, 15.546], [4.33, 2.325, 23.218], [7.832, 3.794, 21.83], [7.838, 1.066, 21.635], [9.582, 4.91, 22.123], [0.835, 6.313, 21.64], [6.082, 10.159, 22.122], [9.544, -0.023, 19.936], [2.582, 3.478, 23.651], [4.48, 4.779, 11.687], [6.081, 4.911, 22.123], [2.582, 10.16, 22.129], [9.627, 5.017, 19.979], [7.674, 7.387, 17.679], [6.284, 5.204, 19.656], [2.63, 5.221, 20.01], [2.708, -0.207, 19.962], [0.835, 9.039, 21.831], [7.834, 7.577, 23.22], [5.999, 0.216, 20.014], [2.582, 6.286, 23.595], [9.583, 1.036, 23.595], [4.33, 3.792, 21.829], [2.485, 7.659, 19.248], [6.083, 8.727, 23.648], [4.735, 3.051, 18.843], [0.81, 4.573, 18.177], [2.396, 2.282, 19.498], [8.717, 4.424, 17.416], [4.511, 5.525, 15.684], [2.595, 5.511, 12.416], [2.619, 8.659, 16.031], [6.022, 5.296, 13.812], [9.735, 9.774, 12.898], [3.054, 6.71, 14.246], [3.903, 9.118, 13.728], [7.712, 9.948, 17.855], [0.858, 0.783, 14.886], [0.894, 4.411, 15.182], [6.064, 7.745, 20.004], [9.663, 3.686, 18.763], [8.141, 2.893, 19.423], [2.024, 2.625, 14.617], [3.824, 4.096, 14.055], [3.881, 1.192, 14.5], [0.103, 9.813, 14.528], [-0.139, 2.135, 18.395], [0.51, 8.278, 11.541], [4.965, 1.884, 16.324], [9.615, 8.825, 17.76]]}, "run_times": ["melt and quench of 2 cells with the learned potential PET-MAD, 64 runs (165 atoms): 2,286 to 6,324 s each on 4 vCPUs (AMD EPYC, Intel Xeon).", "r²SCAN relaxation, 128 runs (165 atoms): 93 to 1,275 s each on 16 vCPUs (AMD EPYC, Intel Xeon).", "HSE06 single point, 4 runs (165 atoms): 415 to 929 s each on 16 vCPUs (AMD EPYC, Intel Xeon)."]}